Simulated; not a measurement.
{"formula": "MgCd4Te5", "space_group": "R3m", "property": "surface energy and band edges", "of": {"face": "(0 1 -1 20)", "terminations": ["MgCd4Te5, with MgCd4Te5 at 2.30 Å beneath it as cut", "MgCd4Te5, with MgCd4Te5 at 2.30 Å beneath it as cut"]}, "method": {"name": "r²SCAN+rVV10 on a slab, with HSE06 for the band edges that are marked so", "program": "dft", "known_error": "In our tests on ten faces, ionisation energies were on average 0.4 eV off in HSE06 and 0.8 in r²SCAN, and up to 1.1 and 1.7 too low (MgO), and seven faces' affinities 0.3 and 0.4 eV off on average, and up to 0.9 and 1.2; the surface energy is untested."}, "notes": ["The cut breaks 5.3 Cd–Te (2.82 to 2.83 Å) and 1.3 Mg–Te (2.79 to 2.80 Å) bonds per nm², for the two new faces together.", "The slab's two sides end in the same planes, but their atoms may lie differently, so its energy and stress are their means, and any pair of numbers has one for each.", "The slab is bare and stoichiometric. A learned potential (PET-OMat) chose its cut and starting positions, from which r²SCAN+rVV10 relaxed it, with its middle held. A reconstruction may have been missed.", "The remaining notes are on the crystal's structure and ground state.", "The gap in r²SCAN+rVV10 is typically 20 to 30% too narrow, by our tests.", "With spin–orbit coupling a gap in r²SCAN+rVV10 is usually too narrow, so it needn't be nearer the real one than the gap without."], "structure": {"cell": {"a": 4.601, "c": 56.287}, "sites": [["Mg", "3a", 0, 0, 0], ["Cd", "3a", 0, 0, 0.1998], ["Cd", "3a", 0, 0, 0.3991], ["Cd", "3a", 0, 0, 0.6001], ["Cd", "3a", 0, 0, 0.7995], ["Te", "3a", 0, 0, 0.1496], ["Te", "3a", 0, 0, 0.3488], ["Te", "3a", 0, 0, 0.5499], ["Te", "3a", 0, 0, 0.7493], ["Te", "3a", 0, 0, 0.9504]], "relaxed_in": "r²SCAN+rVV10", "starting_structure": "a calculated one from the Alexandria database", "slab": {"atoms": 80, "thickness_A": 18.4, "surface_cell": {"a": 4.6, "b": 32.52, "gamma": 90.0}}}, "values": {"mean_surface_energy_J_per_m2": 0.39, "ionisation_energy_eV": [5.59, 5.57], "electron_affinity_eV": [4.2, 4.17], "ionisation_energy_hse06_eV": [5.82, 5.79], "electron_affinity_hse06_eV": [4.03, 4.01], "mean_tensile_surface_stress_averaged_over_directions_N_per_m": 0.2, "outer_atoms_move_out_from_slab_middle_A": [{"Te": 0.21, "Cd": -0.61, "Mg": -0.55}, {"Te": 0.21, "Cd": -0.6, "Mg": -0.58}]}, "ground_state": {"method": "r²SCAN+rVV10", "program": "dft", "energy_above_hull_meV_per_atom": 1, "magnetic_order": "none"}, "notes_on_the_results": {"notes": ["The values leave out spin–orbit coupling, which takes the crystal's gap from 1.40 to 1.14 eV, and can move both band edges."]}, "run_times": {"this_property": ["The learned potential PET-OMat, first guess at the structure, which DFT may not use (10 atoms): 7 s on 4 vCPUs (Intel Xeon).", "The learned potential PET-OMat, screening and relaxations of candidate slabs, 4 runs (at most 128 atoms): from 34 s (1 face) to 4.3 min (14 faces) on 16 vCPUs, summing to 7.7 min.", "r²SCAN+rVV10 relaxation in a fixed cell, 4 runs (cell with vacuum): from 50 s (50 atoms, 3 k-points, 4 steps) to 2.5 min (80 atoms, 4 k-points, 5 steps) on 16 vCPUs (AMD EPYC), summing to 6.0 min.", "r²SCAN+rVV10 single point, 17 runs: from 24 s (50 atoms, 2 k-points, cell with vacuum) to 6.8 min (80 atoms, 21 k-points, cell with vacuum) on 16 vCPUs (AMD EPYC), summing to 39 min.", "r²SCAN+rVV10 single point, 4 runs (10 atoms): from 15 s (55 k-points) to 33 s (66 k-points) on 4 vCPUs (AMD EPYC), summing to 1.8 min.", "r²SCAN+rVV10 single point with band energies, 2 runs (80 atoms, cell with vacuum): 4.8 min (6 k-points, bands at 11 k-points) and 5.5 min (5 k-points, bands at 13 k-points) on 16 vCPUs (AMD EPYC).", "r²SCAN+rVV10 single point with band energies, 2 runs (10 atoms, bands at 1 k-point): 5 s (25 k-points) and 6 s (49 k-points) on 4 vCPUs (AMD EPYC).", "HSE06 single point (10 atoms, 49 k-points): 21 s on 16 vCPUs (AMD EPYC).", "HSE06 single point, 2 runs (50 atoms, cell with vacuum): 14 min (2 k-points) and 32 min (3 k-points) on 32 vCPUs (AMD EPYC).", "Together these used 42 vCPU-hours.", "These runs were for 6 cuts of its faces together."]}}